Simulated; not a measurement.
{"formula": "La5Si3", "space_group": "I4/mcm", "property": "relaxed structure and ground state", "method": {"name": "PBEsol", "program": "dft", "in_general": "The crystal is relaxed with density functional theory in a plane-wave PAW code, using PBEsol, a GGA functional, with spin. DFT starts from a learned potential's guess (PET-MAD or PET-OMat) where that lies near the starting structure, and from the starting structure too where the guess goes far. A few collinear magnetic orders are tried wherever a moment survives, and the relaxation keeps the starting symmetry unless such an order lowers it. All this is at 0 K, for perfectly ordered crystals, without zero-point energy, spin–orbit coupling, a Hubbard U or long-range dispersion forces."}, "values": {"volume_Å3_per_atom": 26.59, "density_g_per_cm3": 6.08, "formation_energy_eV_per_atom": -0.633, "band_gap_eV": 0.0, "magnetic_order": "none"}, "structure": {"cell": {"a": 7.925, "c": 13.55}, "sites": [["La", "4c", 0, 0, 0], ["La", "16l", 0.1799, 0.6799, 0.1487], ["Si", "4a", 0, 0, 0.25], ["Si", "8h", 0.3877, 0.8877, 0]], "relaxed_in": "PBEsol", "starting_structure": "a measured one from the Crystallography Open Database", "before_relaxation": {"space_group": "I4/mcm", "cell": {"a": 7.976, "c": 14.107}, "sites": [["La", "4c", 0, 0, 0], ["La", "16l", 0.1769, 0.6769, 0.1466], ["Si", "4a", 0, 0, 0.25], ["Si", "8h", 0.3865, 0.8865, 0]]}}, "measured": ["Measured at an unlisted temperature: a = 7.976 Å and c = 14.107 Å (Gout et al., Journal of Alloys and Compounds 338, 153, 2002; COD 1531377). The relaxed volume is 5.2% smaller. In the measured cell, the relaxed fractional coordinates put every atom within 0.05 Å of its measured place."], "notes_on_the_results": {"notes": ["Relaxed La₅Si₃: space group I4/mcm, 16 atoms in the primitive cell, 26.59 Å³ per atom, 6.08 g/cm³", "Neighbours: La1 has 6 Si (4 at 3.20 and 2 at 3.39 Å) and 8 La at 3.54 Å. La2 has 5 Si (1 at 3.08, 2 at 3.12 and 2 at 3.22 Å) and 11 La at 3.16 to 4.12 Å. Si1 has 10 La (8 at 3.22 and 2 at 3.39 Å). Si2 has 1 Si at 2.52 Å and 8 La (2 at 3.08, 4 at 3.12 and 2 at 3.20 Å).", "Formation energy: −0.633 eV per atom, from double hcp La (space group P6_3/mmc) and Si (space group Fd-3m).", "Magnetism: no moments. No lower state came from starting with parallel or opposed spins.", "Band gap (PBEsol): none, so it is a metal. The density of states at the Fermi level, averaged over about 0.1 eV, is 0.97 per eV per atom."]}, "run_times": {"this_calculation": ["PBEsol single point, 9 runs (16 atoms): from 6 s (75 k-points, light settings) to 53 s (75 k-points, spin-polarised, light settings) on 4 vCPUs, summing to 3.3 min.", "PBEsol single point, 2 runs (spin-polarised, light settings): 8 s (16 atoms, 75 k-points) and 21 s (32 atoms, 64 k-points) on 16 vCPUs.", "PBEsol relaxation (16 atoms, 5×5×5 k-mesh, 6 steps): 13 s on 16 vCPUs (AMD EPYC).", "PBEsol single point with band energies (16 atoms, 5×5×5 k-mesh, bands at 70 k-points): 15 s on 16 vCPUs (AMD EPYC).", "Together these used 28 vCPU-minutes."]}}